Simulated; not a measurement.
{"formula": "BaY2O4", "space_group": "Pnma", "property": "barrier to an ion's migration", "of": {"ion": "Ba", "charge": 2, "mechanism": "interstitial", "path": "the easiest"}, "method": {"name": "r²SCAN in a supercell, on paths from nudged elastic bands in the learned potential PET-MAD", "program": "The DFT code, with UPET 0.3.1 and ASE 3.30 for the paths", "known_error": "For insulators' own interstitials we have compared only four barriers with measurements, and plain r²SCAN was 0.2 to 0.4 eV too low for F in three fluorites, and 0.06 for Ag in AgBr; the highest of those barriers is about 1.0 eV."}, "notes": ["The barrier is the least energy, above the lowest form of one isolated interstitial, at which the hops that were found join into an endless path. The energy to make the interstitial, its binding to other defects, and zero-point motion are left out.", "The supercell has 84 atoms and repeats every 10.4 Å, with the crystal's lattice held. The interstitial is made by adding Ba²⁺, against a uniform background charge, so no polaron goes with it.", "The potential's own figures, the hops' lengths and the size corrections come from structures that the learned potential PET-MAD relaxed and DFT didn't. The potential was trained on r²SCAN, and has no notion of charge.", "Each energy has its own size correction, for the strain between the defect and its periodic copies, which the potential finds in a cell of 168 atoms.", "The limiting hop is that of DFT's path, and needn't be the one that sets the potential's own barrier.", "The search follows a limited number of forms and hops, and can miss a lower path.", "Fixed settings of the search for hops, unless a run says otherwise: BFGS relaxes the defect's forms to 0.015 eV/Å or for 150 steps, whichever comes first. Each hop is first relaxed halfway along, in up to 5 of the roomiest ways past the atoms in between. Only hops that may bear on a barrier, and a few more, get a band, by one of those ways. Another way gets one only if its middle lies below that band's top, so a lower way can be missed. A band starts with 5 to 9 images between its ends, and has springs of 1 eV/Å² and the improved tangent. FIRE moves it to 0.3 eV/Å or for 25 steps, and then, with its top image climbing and looser limits for the others, to 0.04 eV/Å or for 80 steps. A band that passes a resting place is split there. A top image that hasn't settled is then moved on its own, by BFGS. A hop is given up if its ends relax to other places, if over 0.12 eV/Å is left on its top image, or if an atom jumps over 2.2 Å between images. In a larger cell BFGS relaxes each form and saddle to 0.01 eV/Å or for 110 steps, with a saddle kept from moving along its unstable mode, or along its band if none is found. It counts as lost there if its fastest atom's distance to one of its 4 nearest neighbours changes by over 0.3 Å. Any band still running 120 minutes into the search is stopped, and so is any relaxation at 180 minutes.", "Fixed settings of the denser bands in PET-MAD: up to 12 hops that still have no saddle, and may decide the easiest path or the barrier that was asked for, get such bands from two starts, and keep the lower. Those have 7 to 35 images between their ends, whatever number the run has set, and springs of 5 eV/Å². FIRE moves them whole for up to 250 steps, and only then do their top images climb, by BFGS. They are given up 220 minutes into the search, and in this potential the search's other two limits on time are 180 minutes longer than usual.", "Fixed settings of DFT's correction of a hop: it takes up to 10 quasi-Newton steps, which start from the potential's force constants and move no atom over 0.2 Å. They end once the next is predicted to change the energy by under 0.02 eV, or 0.06 after the last that is allowed, and that change is added. A saddle whose first forces reach 0.15 eV/Å (rms) is also tested by a step off it, if any step is left.", "The remaining notes are on the crystal's structure and ground state.", "The gap in r²SCAN is typically 20 to 30% too narrow, by our tests."], "caution": "Some of these results are doubtful; see the notes after them.", "structure": {"cell": {"a": 10.412, "b": 3.455, "c": 12.127}, "sites": [["Ba", "4c", 0.2468, 0.25, 0.1491], ["Y", "4c", 0.0735, 0.25, 0.3889], ["Y", "4c", 0.078, 0.25, 0.8911], ["O", "4c", 0.0709, 0.25, 0.5742], ["O", "4c", 0.2906, 0.25, 0.8405], ["O", "4c", 0.384, 0.25, 0.5183], ["O", "4c", 0.4813, 0.25, 0.283]], "relaxed_in": "r²SCAN", "starting_structure": "a calculated one from the Materials Project"}, "values": {"barrier_eV": 1.11, "path_crosses_the_crystal": "along b", "hops_calculated_in_DFT": [{"between": "form C and form C", "length_Å": 3.46, "direction": "along b", "saddle_above_the_lowest_form_eV": 1.11}, {"between": "form A and form A", "length_Å": 3.46, "direction": "along b", "saddle_above_the_lowest_form_eV": 1.16}, {"between": "form A and form C", "atoms_move_by_Å": [2.57, 2.07], "saddle_above_the_lowest_form_eV": 1.2}], "energy_above_the_lowest_form_eV": {"the form that turned up along a path": 0.0, "form C": 1.08}, "neighbours_of_the_moving_ion": {"at_the_limiting_saddle": "3 O at 2.25 to 2.44 Å, 2 more O at 2.67 Å and 3 Y at 2.87 to 3.21 Å", "nearest_other_atom_there": "Ba at 3.01 Å", "nearest_O_there_had_they_not_moved": "1.48 to 2.50 Å"}, "size_correction_in_the_barrier_eV": 0.03, "by_the_learned_potential_alone": {"barrier_eV": 1.1, "energies_along_the_limiting_hop_without_size_correction_eV": [1.13, 1.13, 1.12, 1.14, 1.07, 1.0, 0.99, 1.14, 1.12, 1.13, 1.13], "limiting_hop_bows_by_Å": 0.4}}, "ground_state": {"method": "r²SCAN", "program": "dft", "energy_above_hull_meV_per_atom": 0, "magnetic_order": "none"}, "notes_on_the_results": {"notes": ["As the potential relaxes it, without DFT, the interstitial can rest in several forms. The lowest turned up only along one of the paths, and is at (0.13, 0.18, 0.42), with 5 O at 2.39 to 2.78 Å, 1 more O at 2.80 Å and 2 Y at 2.94 to 3.35 Å (1 atom of Y has moved 2.4 Å). Form A, which is 0.40 eV higher, is at (0.22, 0.68, 0.48), with 5 O at 2.31 to 2.65 Å, 3 Y at 2.88 to 2.95 Å and 1 Ba at 2.90 Å. Form B, which is 0.98 eV higher, is at (0.06, 0.25, 0.77), with 4 O at 2.32 to 2.63 Å and 1 Y at 2.77 Å (1 atom of Y has moved 1.3 Å). Form C, which is 1.09 eV higher, is at (0.07, 0.66, 0.24), with 4 O at 2.27 to 2.64 Å, 1 more O at 2.68 Å, 3 Y at 2.85 to 3.05 Å and 2 Ba at 3.04 to 3.15 Å.", "As the potential relaxes it, form A has equivalent places 0.5 Å apart, which the search counts as one. No saddle was sought for the step between them, so if the path needs that step, the barrier may be higher.", "In the potential, and before any correction for the cell's size, the limiting hop has a resting place on the way, 0.15 eV below the saddle.", "On the potential's interstitial and saddle, r²SCAN found forces of 0.11 eV/Å (rms). Relaxing them in r²SCAN moved atoms by up to 0.11 Å. That took 1 step for the interstitial and 1 step for the saddle.", "Of 32 candidate hops, the potential has a finished band for 27. The search dropped 4 of the 32 beforehand, for lying over about 5 eV halfway or for sliding to another resting place. With no correction for the cell's size, it has the limiting hop's top at 1.14 eV. The lowest hops that this calculation left to the potential are one from form B to form C, of 1.40 Å, with its top at 1.43 eV; one from form A to form B, in which 2 atoms move together, by 3.74 and 2.07 Å, at 1.47 eV; one from form A to form B, in which 2 atoms move together, by 3.05 and 2.07 Å, at 1.50 eV. Those with no finished band include one from form A to form A, of 4.76 Å, whose roughly relaxed middle lies at 4.23 eV.", "By the potential alone, on structures that it relaxed and with its size corrections, joining hops into one network in the ab plane takes 0.33 eV more than its own easiest path.", "Joining hops into one network in all three directions takes 1.80 eV, by a calculation that rests partly on structures which only the potential relaxed.", "In the supercell the potential has 1.29 eV for the saddle that limits its own easiest path, and on the same structures, with no atom moved, a second potential, PET-OMat, has 1.57 eV.", "The remaining notes are on the crystal's structure and ground state.", "Learned potentials relaxed some other structures of this formula and put them higher, and DFT didn't calculate them, so one may still be lower."]}, "run_times": {"this_property": ["The learned potential PET-MAD, relaxations and nudged elastic bands for an interstitial's hops, then single points of the smaller cell in PET-OMat (85 atoms, at least 27 paths, minima and saddles relaxed again with 169 atoms): 81 min on 16 vCPUs (Intel Xeon).", "The learned potential PET-MAD, finite-difference Hessian to precondition DFT's steps, 5 runs (85 atoms): 58 to 71 s each on 4 vCPUs, summing to 5.3 min.", "r²SCAN single point, 9 runs (85 atoms, 1 k-point, charged cell): 35 to 44 s each on 4 vCPUs (AMD EPYC), summing to 5.8 min.", "r²SCAN single point, 2 runs (85 atoms, 1 k-point, charged cell): 28 to 32 s each on 4 vCPUs (AMD EPYC).", "Together these used 22 vCPU-hours."]}}